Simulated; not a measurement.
{"formula": "Na4Ga3Ge3O12(BH4)", "space_group": "P-43n", "property": "orbital make-up of the electronic states", "method": {"name": "r²SCAN, with Löwdin's projections of the states", "program": "our DFT code", "known_error": "In our tests on 61 crystals, our DFT code and VASP agreed within 0.05 eV on a centre and 1 point on a share nine times in ten, but another choice of orbitals often changes a share by 10 to 60% of itself, and typically moves a centre by 0.1 eV, or by 0.3 for an early metal's d and 0.7 for a metal's p."}, "notes": ["Our DFT code projects the states on free atoms' orbitals, made orthogonal by Löwdin's method, and our own script averages over energy, so counts and shares are approximate.", "A shell's centre is the mean energy of the middle 80% of its filled states, over all its element's atoms, and its marks are the means around their 10% and 90% points. Its count includes its share of the bonds, so a formally empty shell has one too.", "What a shell has below the lowest energy that is counted, as in the 2s bands of N, O and F, is left out, so its count can be short.", "Energies are from the valence-band top, and states are counted down to −12 eV, or −17 for Ga 4s and Ge 4s. A shell may have gaps between its marks, so its centre is a mean and needn't be a level. Weight in a distant band can pull a mark far out, and the centre too.", "The shares of the highest filled and the lowest empty state are means over any states that are degenerate with them. Those within 0.3 eV can differ, since a flatter band nearby can outweigh that state.", "The remaining notes are on the crystal's structure and ground state.", "The gap in r²SCAN is typically 20 to 30% too narrow, by our tests."], "caution": "Some of these results are doubtful; see the notes after them.", "values": {"filled_shells": {"Ga 4s": {"electrons_per_atom": 0.5, "centre_eV": -5.2, "lower_mark_eV": -6.9, "upper_mark_eV": -2.8}, "Ga 4p": {"electrons_per_atom": 0.8, "centre_eV": -2.77, "lower_mark_eV": -5.3, "upper_mark_eV": -1.0}, "Ge 4s": {"electrons_per_atom": 0.5, "centre_eV": -6.35, "lower_mark_eV": -8.1, "upper_mark_eV": -4.4}, "Ge 4p": {"electrons_per_atom": 1.0, "centre_eV": -3.22, "lower_mark_eV": -5.8, "upper_mark_eV": -1.5}, "H 1s": {"electrons_per_atom": 1.0, "centre_eV": -2.26, "lower_mark_eV": -6.5, "upper_mark_eV": -0.8}, "B 2p": {"electrons_per_atom": 3.0, "centre_eV": -1.08, "lower_mark_eV": -1.4, "upper_mark_eV": -0.7}, "O 2p": {"electrons_per_atom": 5.1, "centre_eV": -1.52, "lower_mark_eV": -4.8, "upper_mark_eV": -0.2}}, "shares_within_0.3_eV_of_the_valence_band_top_percent": {"O 2p": 97, "the rest": 2}, "shares_within_0.3_eV_of_the_conduction_band_bottom_percent": {"Ga 4s": 16, "Ge 4s": 13, "O 2p": 11, "Ga 4p": 1, "the rest": 60}, "shares_of_the_highest_filled_state_percent": {"O 2p": 98, "the rest": 2}, "shares_of_the_lowest_empty_state_percent": {"Ga 4s": 16, "Ge 4s": 13, "O 2p": 9, "the rest": 63}}, "structure": {"cell": {"a": 9.098}, "sites": [["Na", "8e", 0.1676, 0.1676, 0.1676], ["Ga", "6c", 0.25, 0.5, 0], ["Ge", "6d", 0.25, 0, 0.5], ["H", "8e", 0.4224, 0.4224, 0.4224], ["B", "2a", 0, 0, 0], ["O", "24i", 0.0836, 0.362, 0.6452]], "relaxed_in": "r²SCAN", "starting_structure": "a calculated one from the Materials Project"}, "ground_state": {"method": "r²SCAN", "program": "our DFT code", "energy_above_hull_meV_per_atom": 78, "magnetic_order": "none"}, "notes_on_the_results": {"notes": ["The rest of the states lies in shells that aren't named, such as most elements' outer s, or in no orbital, as between the atoms. At the conduction-band bottom it is so large that the named shells are a poor description. Most metals' empty p shells aren't projected on, so their neighbours' counts and shares take in part of that weight."]}, "run_times": {"this_property": ["Our DFT code, r²SCAN single point with density of states (54 atoms, 3×3×3 k-mesh, 6×6×6 k-mesh for the density of states): 1.7 min on 16 vCPUs (Intel Xeon)."]}}